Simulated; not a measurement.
{"formula": "Ba4AgZr3O12", "space_group": "Im-3m", "property": "Bader charges", "method": {"name": "r²SCAN, with Bader's analysis of the density", "program": "our DFT code", "known_error": "In our tests on over 100 crystals, our DFT code's and VASP's mean charges of an element differed by 0.01 e in the median, and by about 0.3 e at most, in perchlorates, where our DFT code's match a calculation with all the electrons."}, "notes": ["Sites are numbered by element in the order of the structure's list, and are given only where an element's atoms differ by 0.05 e or more.", "A Bader charge is not an oxidation state: in a salt it's usually smaller, and in an alloy it also counts how the atoms share the space.", "Our own script averages the atoms' charges, and gives any maximum of the density on a bond between two like atoms of a non-metal or metalloid to those atoms.", "Electrons between the atoms, as in an electride, count as an atom's unless the density has a maximum there."], "caution": "The crystal's structure or ground state is in some doubt; see the notes after the results.", "structure": {"cell": {"a": 8.363}, "sites": [["Ag", "2a", 0, 0, 0], ["Ba", "8c", 0.25, 0.25, 0.25], ["Zr", "6b", 0, 0.5, 0.5], ["O", "12d", 0.25, 0, 0.5], ["O", "12e", 0.2515, 0, 0]], "relaxed_in": "r²SCAN", "starting_structure": "a calculated one from the Alexandria database"}, "values": {"mean_charges_e": {"Ag": 1.38, "Ba": 1.59, "Zr": 2.61, "O": -1.3}, "charges_of_unlike_sites_e": {"O1": -1.4, "O2": -1.19}, "mean_basin_volumes_Å3": {"Ag": 11.7, "Ba": 22.4, "Zr": 9.8, "O": 13.5}}, "ground_state": {"method": "r²SCAN", "program": "our DFT code", "energy_above_hull_meV_per_atom": 63, "magnetic_order": "none"}, "notes_on_the_results": {"notes": ["The remaining notes are on the crystal's structure and ground state.", "The ground state's Fermi level lies about 0.9 eV below a gap of about 3.0 eV, with 3 holes between them for every 20 atoms.", "By the formula's charges, there are holes on its Ag or its anions, which r²SCAN may spread too far. So the real crystal may have moments or a gap, as most other salts with such holes do in our calculations."]}, "run_times": {"this_property": ["Our DFT code, r²SCAN single point with Bader charges (20 atoms, 7×7×7 k-mesh): 32 s on 4 vCPUs (Intel Xeon)."]}}